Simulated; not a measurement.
{"formula": "Na2MnNp2S6", "space_group": "C2/m", "property": "refractive index and optical absorption", "method": {"name": "r²SCAN by independent particles, moved to HSE06's gap, without excitons, local fields, phonons or spin–orbit coupling", "program": "dft", "known_error": "We have no test on magnets, and in our tests on 54 other crystals with direct gaps over 1.2 eV, it missed the refractive index measured below the gap by 3% on average."}, "notes": ["Spin–orbit coupling, which is left out, splits a partly filled f shell, and may change the gap and this spectrum markedly.", "The onsets share the error of HSE06's gap. We have no test on such magnets, and in our tests on four magnetic dioxides of actinides HSE06 missed the measured gap by 0.3 eV on average.", "The remaining notes are on the crystal's structure and ground state.", "A partly filled 5f shell has several states in r²SCAN, and a calculation can end in one that is up to 0.1 eV per atom above the lowest, with another gap and another ranking of the magnetic orders.", "The ground state's moments on neptunium are the spins alone, without the orbital moments that spin–orbit coupling brings. The real moments on neptunium, and their order, may be quite different, or they may vanish.", "r²SCAN puts the filled 5f levels of neptunium too high and the empty ones too low, so the real gap may be much wider than r²SCAN's.", "r²SCAN can choose the wrong magnetic order, or give one to a crystal that really has none."], "caution": "Some of these results are doubtful; see the notes after them.", "values": {"refractive_index_at_long_wavelengths": 2.35, "electronic_permittivity": 5.53, "refractive_index_at_589_nm": 2.89, "refractive_index_at_589_nm_by_polarisation": {"perpendicular to the ab plane": 2.27, "at 45° from b": 2.86, "at 45° from a": 3.42}, "birefringence_at_long_wavelengths": 0.329, "birefringence_at_589_nm": 1.147, "abbe_number": null, "onset_of_direct_absorption_at_1_per_μm_eV": 2.09, "onset_above_band_gap_eV": 0.02, "onset_of_direct_absorption_at_10_per_μm_eV": 2.16, "direct_absorption_at_589_nm_per_μm": 2.4, "efficiency_of_an_ideal_solar_cell_0.5_μm_thick_by_direct_absorption_percent": 20.6}, "structure": {"cell": {"a": 6.758, "b": 11.804, "c": 7.004, "beta": 108.09}, "sites": [["Na", "4g", 0, 0.1639, 0], ["Mn", "2c", 0, 0, 0.5], ["Np", "4h", 0, 0.335, 0.5], ["S", "4i", 0.2467, 0, 0.2857], ["S", "8j", 0.2361, 0.169, 0.7203]], "relaxed_in": "r²SCAN", "starting_structure": "a calculated one from the Alexandria database"}, "ground_state": {"method": "r²SCAN", "program": "dft", "energy_above_hull_meV_per_atom": 41, "magnetic_order": "antiferromagnetic"}, "notes_on_the_results": {"notes": ["Every transition is moved up by 1.18 eV, which makes the least direct gap 2.08 eV, as in HSE06. That is also its band gap, to within 0.02 eV.", "The transition across r²SCAN's least direct gap is weak: its Kane energy 2|p|²/m is 0.04 eV, as a mean over polarisations. The first transition at that point whose mean Kane energy is 1 eV or more lies 2.75 eV higher. But absorption is strong just above that gap, so the transition across the least direct gap doesn't describe the edge.", "Some polarisation reaches 1 per μm at 2.08 eV, and at 2.57 eV all of them do, a spread of 0.49 eV. The first polarisation lies at 35° from a and the last nearly perpendicular to the ab plane, 84° apart.", "Up to 9 eV, the mean ε₂, smoothed by 0.1 eV, has peaks of 1.9 at 2.5 eV, 4.0 at 4.0 eV and 5.6 at 5.5 eV.", "Light of 589 nm lies above the direct gap, so the index there is the real part of a complex one, which we haven't tested and which can change fast with the wavelength. The mean index doesn't rise from 656 nm to 486, where it is 2.57 and 2.44, so it has no Abbe number.", "Sunlight (AM1.5G) offers 13.2 mA/cm² above the band gap of 2.06 eV, of which a film 500 nm thick on a mirror, with no reflection at its front, absorbs 12.7. With only the radiative loss of a perfect absorber with that gap, a film's efficiency would be 20.6%. That is as uncertain as the absorption near the edge.", "The shift exceeds the gap that it corrects, so the strength of the absorption near the edge is uncertain. Where that absorption is strong, the index is uncertain too, even at long wavelengths. In a magnet one shift for all transitions is crude, and those within an ion's own shell, which colour many such crystals, are missing. Its magnetic order, with its orbitals, has less symmetry than the given structure, and so adds to any difference between polarisations. Domains, or warmth, would average that part out. With Np, spin–orbit coupling could lower the edge by anything from almost nothing to about 1.2 eV, and no value from this spectrum is corrected for that. If p, d or f levels of Np form a band edge, spin–orbit coupling mixes them, which can brighten a weak or forbidden transition, though not one that parity forbids, and can shrink the spread between polarisations. r²SCAN misplaces the f levels of Np, so the transitions from or to them are unreliable."]}, "run_times": {"this_property": ["HSE06 single point with band energies, 2 runs (22 atoms, 18 k-points, bands at 7 k-points, spin-polarised): 11 to 18 min each on 32 vCPUs (Intel Xeon).", "PBEsol+U single point, 2 runs (22 atoms, 6 k-points, spin-polarised): 10 s to 4.9 min each on 4 vCPUs.", "PBEsol+U search for the lowest filling of the orbitals (22 atoms, 6 k-points, spin-polarised, light settings): 1.7 min on 4 vCPUs (AMD EPYC).", "r²SCAN single point with independent-particle optics, with its SCF unconverged (22 atoms, 90 k-points, 156 empty bands, spin-polarised): 12 min on 16 vCPUs (Intel Xeon).", "r²SCAN single point with independent-particle optics, 2 runs (22 atoms, 90 k-points, spin-polarised): 14 min (1 k-point for the optics, 91 empty bands) and 27 min (156 empty bands, k·p interpolation between the k-points) on 32 vCPUs (Intel Xeon).", "Together these used 41 vCPU-hours."]}}